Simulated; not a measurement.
{"formula": "K6Po2Se", "space_group": "Immm", "property": "refractive index and optical absorption", "method": {"name": "r²SCAN with spin–orbit coupling, by independent particles, with the shift that would give HSE06's gap without the coupling, and without excitons, local fields or phonons", "program": "dft", "known_error": "In our tests it missed 15 measured gaps of compounds of Tl, Pb or Bi by 0.4 eV on average, mostly too low, and eight refractive indices were 4% too high."}, "notes": ["Each transition is smeared by 0.1 eV, which limits how well an onset is placed.", "The remaining notes are on the crystal's structure and ground state.", "Nearly all the compounds of Po from which the hull is built are copies of like elements' compounds, so a missing competing phase is likelier than usual.", "Without spin–orbit coupling, the gap in r²SCAN+rVV10 of a compound of Pb, Bi or Po can be far wider than the real one, as it is in PbTe and Bi₂Te₃.", "With spin–orbit coupling a gap in r²SCAN+rVV10 is usually too narrow, so it needn't be nearer the real one than the gap without."], "caution": "Some of these results are doubtful; see the notes after them.", "structure": {"cell": {"a": 5.705, "b": 8.096, "c": 17.062}, "sites": [["K", "4g", 0, 0.2694, 0], ["K", "8l", 0, 0.2403, 0.3409], ["Po", "4i", 0, 0, 0.165], ["Se", "2c", 0.5, 0.5, 0]], "relaxed_in": "r²SCAN+rVV10", "starting_structure": "a guess, made by putting other elements into another crystal's structure, with its cell estimated from like compounds, by learned potentials and a fit to DFT's volumes"}, "values": {"refractive_index_at_long_wavelengths": 1.97, "electronic_permittivity": 3.86, "refractive_index_at_589_nm": 2.24, "refractive_index_at_589_nm_by_polarisation": {"along a": 2.21, "along b": 2.27, "along c": 2.25}, "birefringence_at_long_wavelengths": 0.004, "birefringence_at_589_nm": 0.059, "abbe_number": null, "onset_of_direct_absorption_at_1_per_μm_eV": 2.0, "onset_above_band_gap_eV": 0.15, "onset_of_direct_absorption_at_10_per_μm_eV": 3.06, "direct_absorption_at_589_nm_per_μm": 2.0, "efficiency_of_an_ideal_solar_cell_0.5_μm_thick_by_direct_absorption_percent": 20.7}, "ground_state": {"method": "r²SCAN+rVV10", "program": "dft", "energy_above_hull_meV_per_atom": 13, "magnetic_order": "none"}, "notes_on_the_results": {"notes": ["Every transition is moved up by 0.30 eV, which without the coupling would make the least direct gap 2.41 eV, as in HSE06. The coupling narrows r²SCAN's least direct gap by 0.47 eV, to 1.64 eV, which the shift makes 1.94 eV. It narrows r²SCAN's band gap by 0.53 eV, and the same change turns the 2.38 eV in HSE06 into 1.85 eV.", "The absorption at 589 nm is rough: near that height above the edge, a sum on this k-mesh without the coupling is up to 30% off the converged absorption. The absorption that is given below without the coupling is the converged one.", "Some polarisation reaches 1 per μm at 1.96 eV, and at 2.05 eV all of them do, a spread of 0.09 eV. By axis, it is first reached at 1.96 eV along a, 2.05 eV along b and 2.02 eV along c.", "Up to 9 eV, the mean ε₂, smoothed by 0.1 eV, has peaks of 3.8 at 3.7 eV, 4.7 at 5.0 eV, 2.8 at 6.9 eV and 1.9 at 8.6 eV.", "Light of 589 nm lies above the direct gap, so the index there is the real part of a complex one, which we haven't tested and which can change fast with the wavelength. The mean index rises by 0.0770 from 656 to 486 nm, for an Abbe number of 16.2, which doesn't count, since the crystal absorbs at or near those wavelengths.", "Sunlight (AM1.5G) offers 18.3 mA/cm² above the band gap of 1.85 eV, of which a film 500 nm thick on a mirror, with no reflection at its front, absorbs 14.6 by direct transitions. With only the radiative loss of a perfect absorber with that gap, a film's efficiency would be 20.7%.", "Without the coupling, by the same functional and shift, absorption would reach 1 per μm at 2.52 eV, which is 0.14 eV above its band gap of 2.38 eV; the spread between polarisations would be 0.14 eV; the index at 589 nm would be 2.09; a film's efficiency would be 11.9%."]}, "run_times": {"this_property": ["r²SCAN single point, 2 runs (9 atoms): 6 s (24 k-points) and 18 s (120 k-points) on 4 vCPUs (Intel Xeon).", "r²SCAN single point with band energies, 2 runs (9 atoms, 24 k-points): 15 s (bands at 15 k-points) and 26 s (bands at 58 k-points) on 4 vCPUs (Intel Xeon).", "HSE06 single point with band energies (9 atoms, 32 k-points, bands at 3 k-points): 43 s on 16 vCPUs (Intel Xeon).", "r²SCAN+SOC single point with band energies (9 atoms, 24 k-points, with a search for the band edges over many further k-points): 2.4 min on 16 vCPUs (Intel Xeon).", "r²SCAN+SOC single point with independent-particle optics (9 atoms, 48 k-points, 1,296-point k-mesh for the optics, 132 empty bands): 37 min on 16 vCPUs (Intel Xeon).", "r²SCAN single point with independent-particle optics (9 atoms, 48 k-points, 1,296-point k-mesh for the optics, 66 empty bands): 2.0 min on 16 vCPUs (Intel Xeon).", "r²SCAN single point with independent-particle optics (9 atoms, 48 k-points, 66 empty bands, k·p interpolation between the k-points): 4.3 min on 4 vCPUs (Intel Xeon).", "Together these used 11 vCPU-hours."]}}